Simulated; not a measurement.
{"formula": "BaMn2Sb2", "space_group": "I4/mmm", "property": "relaxed structure and formation energy", "method": {"name": "r²SCAN+rVV10", "program": "dft", "known_error": "On compounds with a large volume per atom in our tests, it missed measured formation enthalpies by 0.06 eV per atom and volumes by 1.7% on average. Its competing phases and elements may have used one too. Put on one zero, their energies agreed within 0.13 meV per atom in nine of ten, but about one magnetic run in fifty ended in another state."}, "notes": ["A learned potential took the relaxation's first steps, and DFT finished it. No distortion of lower symmetry was looked for, except any that an order of spins or orbitals brings, so the crystal may be unstable against one.", "The values with spin–orbit coupling rest on a further run, with no atom moved and the spins started along c. All the others leave it out.", "The hull is built from a list of measured and predicted phases of these elements, in the same method. Most of those were relaxed by a learned potential and then loosely by DFT, which in a few left the potential's cell as it was.", "In our tests the cohesive energies of 22 transition metals missed by 0.4 eV per atom on average, and a compound carries its elements' errors in proportion.", "Our list of phases has no other structure of this formula, so none was compared.", "Without a U, the gap in r²SCAN+rVV10 of a compound with moments on an open d shell can be several times too narrow.", "r²SCAN+rVV10 can choose the wrong magnetic order, or give one to a crystal that really has none."], "structure": {"cell": {"a": 4.396, "c": 14.269}, "sites": [["Ba", "2a", 0, 0, 0], ["Mn", "4d", 0, 0.5, 0.25], ["Sb", "4e", 0, 0, 0.3643]], "relaxed_in": "r²SCAN+rVV10", "before_relaxation": {"source": "a calculated one from the Materials Project", "space_group": "I4/mmm", "cell": {"a": 4.53, "c": 12.944}, "sites": [["Ba", "2a", 0, 0, 0], ["Mn", "4d", 0, 0.5, 0.25], ["Sb", "4e", 0, 0, 0.3638]]}}, "values": {"formation_energy_eV_per_atom": -0.743, "energy_above_hull_meV_per_atom": 0, "cohesive_energy_eV_per_atom": 3.69, "band_gap_eV": 0.46, "gap_is_direct": false, "least_direct_gap_eV": 0.71, "density_g_per_cm3": 5.91, "volume_Å3_per_atom": 27.58, "magnetic_order": "antiferromagnetic", "kind_of_order_is_decided_in_this_method": true, "net_moment_μB_per_formula_unit": 0.0, "formation_energy_with_spin_orbit_eV_per_atom": -0.742, "band_gap_with_spin_orbit_eV": 0.4, "dimensions_of_bonding": 3, "is_polar": false, "nearest_neighbours_Å": {"Mn–Sb": 2.74, "Ba–Sb": 3.66}, "neighbours": {"Ba": "8 Sb at 3.66 Å", "Mn": "4 Sb at 2.74 Å and 4 Mn at 3.11 Å", "Sb": "4 Mn at 2.74 Å and 4 Ba at 3.66 Å"}, "shortest_distances_of_other_pairs_Å": {"Sb–Sb": 3.87}, "lowest_mixture_of_other_formulas": [{"formula": "BaMnSb2", "space_group": "Imm2", "share_of_atoms": 0.8, "formation_energy_eV_per_atom": -0.824, "structure_is_from": "our own calculations"}, {"formula": "Mn", "share_of_atoms": 0.2}], "energy_above_that_mixture_meV_per_atom": -83}, "measured": ["The measured magnetic order is antiferromagnetic, in a G-type pattern, at 6 K, by neutron diffraction, on a single crystal (Zhang et al., arXiv:1901.01320, 2019).", "The measured ordered moment of its Mn atoms is 3.83 μB, at 6 K, by neutron diffraction, on a single crystal (Zhang et al., arXiv:1901.01320, 2019).", "The measured Néel temperature is 450 K, by magnetic susceptibility, on a single crystal (Sangeetha et al., arXiv:1710.05976, 2017).", "The measured direction of the moments is along c, at 6 K, by neutron diffraction, on a single crystal (Zhang et al., arXiv:1901.01320, 2019).", "The measured Debye temperature is 202 K, neglecting any spin-wave contribution, from the low-temperature heat capacity, on a single crystal (Sangeetha et al., arXiv:1710.05976, 2017).", "The measured heat capacity is 25.4 J/(K·mol of atoms), at 300 K, by calorimetry (Zhang et al., arXiv:1901.01320, 2019).", "A real order can be non-collinear, or repeat over a longer distance than any of the few arrangements that are calculated.", "An ordered moment that is measured by neutrons includes the orbital part, and in an antiferromagnet is lowered by zero-point fluctuations of the spins, while a calculated one is the spin within a sphere.", "Measured: band gap 0.41 eV (tetragonal ThCr2Si2-type, four-probe electrical resistivity)."], "notes_on_the_results": {"notes": ["The formation energy is relative to bcc Ba, antiferromagnetic δ-Mn (lower in r²SCAN+rVV10 than its usual form) and rhombohedral Sb.", "The relaxed crystal is itself among the listed phases, one from the Materials Project, and the Materials Project or the COD lists a sample in its space group.", "The band gap is indirect, from a point near k = (0.03, 0.03, 0) to a point near k = (0, 0, 0.59). At their nearest, the two edges' k-points lie 0.27 Å⁻¹ apart. The least direct gap lies at a point near k = (0, 0, 0.15). Here k is in the reciprocal axes of the conventional cell."]}, "run_times": {"relaxation_and_ground_state": ["r²SCAN+rVV10 single point, 12 runs (spin-polarised): from 8 s (5 atoms, 75 k-points) to 38 s (10 atoms, 144 k-points) on 4 vCPUs, summing to 3.5 min.", "r²SCAN+rVV10 single point, 8 runs (10 atoms, spin-polarised, light settings): from 5 s (196 k-points) to 10 s (288 k-points) on 16 vCPUs (AMD EPYC), summing to 59 s.", "r²SCAN+rVV10 relaxation, 2 runs (5 atoms, spin-polarised): 12 s (288 k-points, 4 steps) and 52 s (256 k-points, 7 steps) on 4 vCPUs.", "r²SCAN+rVV10 relaxation, 2 runs (spin-polarised, 5 steps): 6 s (5 atoms, 147 k-points) and 9 s (10 atoms, 100 k-points) on 16 vCPUs (AMD EPYC).", "r²SCAN+rVV10 single point with band energies, 3 runs (5 atoms, 288 k-points, spin-polarised): from 17 s (bands at 10 k-points) to 36 s (bands at 87 k-points) on 4 vCPUs (Intel Xeon), summing to 74 s.", "r²SCAN+rVV10+SOC single point with band energies (5 atoms, 100 k-points, bands at 12 k-points): 5 s on one H100 GPU.", "Together these used 43 vCPU-minutes and 5 s of an H100."]}}